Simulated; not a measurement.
{"formula": "Ba2GeO4", "space_group": "P2_1/c", "property": "point defect", "of": {"defect": "O vacancy", "site": ["O", "4e", 0.1459, 0.1805, 0.1399]}, "method": {"name": "DD-RSH-CAM supercell at one k-point, with the atoms held where r²SCAN left them after a search in PBEsol, and corrected for its size", "program": "VASP 6.6.1, with our DFT code for the band gap and the permittivities, and pydefect 0.10.1 for the correction", "known_error": "Seven anion vacancies' levels were 0.2 eV from measured ones on average."}, "notes": ["A charge more negative than −2 would be unusual for this defect, and isn't counted.", "Only the nearest neighbours are listed, so longer bonds may be left out.", "In our tests on nine oxides of Zn, Cd or main-group metals, DD-RSH-CAM's gap was always wider than the measured one, by 0.7 eV on average. So this gap may be too wide, and levels may lie nearer one edge or both than is given.", "The remaining notes are on the crystal's structure and ground state.", "The gap in r²SCAN is typically 20 to 30% too narrow, by our tests."], "caution": "Some of these results are doubtful; see the notes after them.", "structure": {"cell": {"a": 6.01, "b": 7.61, "c": 11.832, "beta": 118.13}, "sites": [["Ba", "4e", 0.0355, -0.0012, 0.3028], ["Ba", "4e", 0.3192, 0.658, 0.5793], ["Ge", "4e", 0.336, 0.2209, 0.5805], ["O", "4e", 0.1459, 0.1805, 0.1399], ["O", "4e", 0.231, 0.1826, 0.9269], ["O", "4e", 0.299, 0.5074, 0.073], ["O", "4e", 0.3457, 0.7222, 0.3249]], "relaxed_in": "r²SCAN", "starting_structure": "a calculated one from the Alexandria database"}, "values": {"host_band_gap_eV": 7.56, "stable_charges": null, "transition_levels": [{"charges": "+2/0", "above_valence_band_eV": 4.17, "below_conduction_band_eV": 3.39}, {"charges": "0/-2", "above_valence_band_eV": null, "below_conduction_band_eV": null}]}, "ground_state": {"method": "r²SCAN", "program": "our DFT code", "energy_above_hull_meV_per_atom": 0, "magnetic_order": "none"}, "notes_on_the_results": {"notes": ["Charges from +2 to −4 were calculated, in a supercell of 56 atoms whose images lie 9.7 Å apart. There, at one mean-value k-point, away from Γ, VASP relaxed 17 defect structures with PBEsol, and then, with r²SCAN, the best at each charge that the defect held. A relaxation stops, often at its first step in the second functional, once it is predicted to gain under 4 meV more in the first or 8 meV in the second, and that gain is counted. One that runs out of steps may have up to 50 meV left. The size correction (after Kumagai and Oba) uses a static permittivity of 13 to 21 by axis. Of three sites it is on the one that is lowest at a charge of +2, by 0.79 and 0.94 eV in PBEsol. Its other charges were started only there, and on another site its levels may differ. Of the four sites that O has, only three were calculated.", "VASP then ran DD-RSH-CAM on seven of the defect's structures and on the perfect cell, with the atoms held. Those are the states that were stable in r²SCAN or might become so, and the hybrid hasn't tested any other charge. The valence-band top is the perfect cell's highest level, moved by r²SCAN's step from its k-point to the true top, and the gap of 7.6 eV is DD-RSH-CAM's by our DFT code. DD-RSH-CAM's share of exact exchange falls from 100% at short range to 29% at long range, which is the inverse of the crystal's electronic permittivity, and is half way between at 0.3 Å.", "The study in r²SCAN has these doubts. At a charge of −2, but for the move of the conduction-band bottom to HSE06's, electrons are bound hardly more deeply than in the perfect crystal, if at all, and may lie on the host. So that charge isn't counted. At a charge of −4, but for the move of the conduction-band bottom to HSE06's, electrons are bound hardly more deeply than in the perfect crystal, if at all, and may lie on the host. So that charge isn't counted. Whether a charge more negative than 0 is stable isn't known, since that turns on an energy that this method can't give. The hybrid ran only on its structures, so a level beside a charge of −2 and −4 isn't settled here either.", "As the Fermi level rises through the gap, the defect's charge seems to go from +2 to 0, then −2, then −4. (+2/0) lies 4.17 eV above the valence-band top and 3.39 eV below the conduction-band bottom. It takes more than one electron at once (negative U), and there the charge +1 lies 0.34 eV higher. (0/−2) isn't settled, and came out 6.42 eV above the valence-band top and 1.14 eV below the conduction-band bottom. It takes more than one electron at once (negative U), and there the charge −1 lies 0.77 eV higher. (−2/−4) isn't settled, and came out 6.65 eV above the valence-band top and 0.91 eV below the conduction-band bottom. It takes more than one electron at once (negative U), and there the charge −3 lies 0.64 eV higher.", "Counting from the valence-band top, the study from r²SCAN's energies, in HSE06's gap of 5.8 eV, has (+2/0) at 2.69 eV; (0/−2) at 4.89 eV; (−2/−4) at 5.13 eV. That puts (+2/0) 3.14 eV, (0/−2) 0.93 eV and (−2/−4) 0.69 eV below HSE06's conduction-band bottom. Not all of that study's levels are settled.", "At a charge of +2, one O atom nearby moves 1.1 Å towards the site, and then has 2 Ge at 1.87 to 1.94 Å and 1 Ba at 2.76 Å, while one other O atom moves 0.7 Å away from the site. At a charge of 0, its nearest Ge (at first 1.77 Å away) moves about 0.3 Å inwards. At a charge of −2, one O atom nearby moves 1.7 Å, and then has 2 Ge at 1.92 to 2.67 Å and 3 Ba at 2.51 to 2.74 Å. At a charge of −4, one O atom nearby moves 1.7 Å, and then has 2 Ge at 1.91 to 2.63 Å and 3 Ba at 2.46 to 2.67 Å, while one other O atom moves 1.6 Å.", "At a charge of −2, DD-RSH-CAM leaves a force of 1.6 eV/Å, net of any in the perfect cell, on an atom, so that state might gain up to some tenths of an eV by relaxing.", "At a charge of −4 the defect has more electrons than its kind usually holds. The extra electrons may be trapped on the host's atoms beside it, and no run shows whether they would be lower if trapped far away."]}, "run_times": {"this_property": ["Our DFT code, r²SCAN DFPT permittivity and Born charges with their ground state (28 atoms, 24 k-points, further k-points of its own for the field's response): 26 s on 16 vCPUs (AMD EPYC).", "Our DFT code, RPA@r²SCAN dielectric matrix at one q-point with its ground state (28 atoms, 2 k-points, 1,991 empty bands, 150 eV screening cutoff): 1.7 min on 16 vCPUs (Intel Xeon).", "Our DFT code, DD-RSH-CAM single point (28 atoms, 12 k-points): 86 s on 16 vCPUs (Intel Xeon).", "Our DFT code, DD-RSH-CAM's screened stand-in single point with band energies (28 atoms, 12 k-points, bands at 1 k-point): 2.1 min on 16 vCPUs (Intel Xeon).", "Our DFT code, r²SCAN single point (28 atoms, 24 k-points): 15 s on 4 vCPUs (AMD EPYC).", "Our DFT code, HSE06 single point with band energies (28 atoms, 12 k-points, bands at 1 k-point): 2.2 min on 16 vCPUs (AMD EPYC).", "Our DFT code, r²SCAN single point with band energies (28 atoms, 40 k-points, bands at 4 k-points): 11 s on 16 vCPUs (AMD EPYC).", "Our DFT code, r²SCAN DFPT Γ-point phonons, permittivity and Born charges with their ground state (28 atoms, 24 k-points, further k-points of its own for the field's response): 2.0 min on 16 vCPUs (AMD EPYC).", "pydefect, finite-size charge corrections, 26 runs: 2 to 3 s each on 4 vCPUs, summing to 54 s.", "Its runs, timed or not, include those on the perfect crystal, and the semilocal search for the defect's structures."]}}